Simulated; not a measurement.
{"formula": "Ba2Pt4In3Sn", "space_group": "P-4m2", "property": "Bader charges", "method": {"name": "r²SCAN, with Bader's analysis of the density", "program": "our DFT code", "known_error": "In our tests on over 100 crystals, our DFT code's and VASP's mean charges of an element differed by 0.01 e in the median, and by about 0.3 e at most, in perchlorates, where our DFT code's match a calculation with all the electrons."}, "notes": ["Sites are numbered by element in the order of the structure's list, and are given only where an element's atoms differ by 0.05 e or more.", "A Bader charge is not an oxidation state: in a salt it's usually smaller, and in an alloy it also counts how the atoms share the space.", "Our own script averages the atoms' charges, and gives any maximum of the density on a bond between two like atoms of a non-metal or metalloid to those atoms.", "Electrons between the atoms, as in an electride, count as an atom's unless the density has a maximum there.", "The values leave out spin–orbit coupling."], "values": {"mean_charges_e": {"Ba": 1.33, "Pt": -1.2, "In": 0.57, "Sn": 0.44}, "charges_of_unlike_sites_e": {"Pt1": -1.04, "Pt2": -1.04, "Pt3": -1.36}, "mean_basin_volumes_Å3": {"Ba": 25.8, "Pt": 27.8, "In": 19.9, "Sn": 22.5}}, "structure": {"cell": {"a": 4.829, "c": 10.506}, "sites": [["Ba", "2g", 0, 0.5, 0.2368], ["Pt", "1a", 0, 0, 0], ["Pt", "1b", 0.5, 0.5, 0], ["Pt", "2g", 0, 0.5, 0.6216], ["In", "1c", 0.5, 0.5, 0.5], ["In", "2g", 0, 0.5, 0.88], ["Sn", "1d", 0, 0, 0.5]], "relaxed_in": "r²SCAN", "starting_structure": "a calculated one from the Alexandria database"}, "ground_state": {"method": "r²SCAN", "program": "our DFT code", "energy_above_hull_meV_per_atom": 9, "magnetic_order": "none"}, "run_times": {"this_property": ["Our DFT code, r²SCAN single point with Bader charges (10 atoms, 384 k-points): 32 s on 4 vCPUs (AMD EPYC)."]}}